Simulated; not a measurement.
{"formula": "ZrVO4", "space_group": "Cmmm", "property": "effective masses", "method": {"name": "r²SCAN+U without spin–orbit coupling or phonons, as the bare bands' conductivity masses, averaged over each edge's carriers at 300 K", "program": "The DFT code and BoltzTraP2 26.3.1", "known_error": "We have no test on magnets, whose masses depend strongly on the functional and the U."}, "notes": ["A carrier's mass is the harmonic mean over directions.", "The distance to the next band is the least at one k-point, among the states within 0.1 eV of the edge.", "The moments are held in their order, which a real crystal may have lost at 300 K. Another order, even of nearly the same energy, can halve or double a heavy mass.", "Values are capped at 50 mₑ. A heavier mass is only rough, and the interpolation's noise can make it far too light.", "The magnetic cell is 4 times as large as the crystal's primitive cell. That folds the bands, so the next band can be the same one, brought from another wavevector.", "These masses can depend strongly on the U, and with the same U two codes differed by a quarter in one of our tests. Real carriers in such a crystal may hop as small polarons, which are left out.", "The remaining notes are on the crystal's structure and ground state.", "r²SCAN+U can choose the wrong magnetic order, or give one to a crystal that really has none.", "A U can give moments to a compound with one d electron that really has none, as it does the metal SrVO₃, and VO₂, whose ions really pair."], "caution": "Some of these results are doubtful; see the notes after them.", "values": {"electron_mass_mₑ": 1.2, "electron_masses_by_direction_mₑ": {"along a": 0.66, "along c": 1.1, "along b": "over 50"}, "electron_density_of_states_mass_mₑ": 2.5, "effective_density_of_conduction_states_at_300_K_per_cm3": 9.9e+19, "distance_to_the_next_conduction_band_of_its_spin_eV": 0.0, "hole_mass_mₑ": 2.2, "hole_masses_by_direction_mₑ": {"along c": 1.1, "along b": 2.7, "along a": "over 50"}, "hole_density_of_states_mass_mₑ": 7.9, "effective_density_of_valence_states_at_300_K_per_cm3": 5.5e+20, "distance_to_the_next_valence_band_of_its_spin_eV": 0.0}, "structure": {"cell": {"a": 6.51, "b": 6.636, "c": 3.149}, "sites": [["Zr", "2a", 0, 0, 0], ["V", "2c", 0.5, 0, 0.5], ["O", "4h", 0.2104, 0, 0.5], ["O", "4i", 0, 0.3149, 0]], "relaxed_in": "r²SCAN+U (U = 1 eV on V)", "starting_structure": "a calculated one from the Alexandria database"}, "ground_state": {"method": "r²SCAN+U", "program": "dft", "energy_above_hull_meV_per_atom": 100, "magnetic_order": "antiferromagnetic", "kind_of_order_is_decided_in_this_method": false}, "notes_on_the_results": {"notes": ["Electrons: 0.66 mₑ along a, 1.10 along c and over 4400 along b, with a harmonic mean of 1.24. Their density-of-states mass, with all bands and valleys, is 2.49 mₑ. At the edge's own wavevector, the next band of its spin lies 0.02 eV higher. Among the states within 0.1 eV of the edge, that vertical distance falls to zero.", "Holes: 1.05 mₑ along c, 2.67 along b and 72 along a, with a harmonic mean of 2.23. Their density-of-states mass, with all bands and valleys, is 7.87 mₑ. At the edge's own wavevector, the next band of its spin lies 0.04 eV lower. Among the states within 0.1 eV of the edge, that vertical distance falls to zero.", "The gap of these bands, 0.96 eV, is well under HSE06's, 2.56, but HSE06 can overstate the gaps of such compounds, so either may be the nearer.", "The remaining notes are on the crystal's structure and ground state.", "Another structure of this formula, one from Alexandria in space group P2/c, lies 94 meV per atom below the crystal.", "The magnetic order is undecided, since the lowest states are too close to rank with confidence.", "The gap depends on the order: in r²SCAN+U and on the same k-points, another state, with a net moment of 1.0 μB per formula unit, has a gap that is 0.12 eV narrower."]}, "run_times": {"this_property": ["r²SCAN+U single point with band energies, 6 runs (24 atoms, 128 k-points, spin-polarised): from 9 s (bands at 2 k-points) to 63 s (bands at 320 k-points) on 16 vCPUs (AMD EPYC), summing to 4.0 min.", "BoltzTraP2, band interpolation and Boltzmann transport (24 atoms, 8 bands, 514 irreducible k-points): 5 s on 4 vCPUs (Intel Xeon).", "Together these used 64 vCPU-minutes."]}}